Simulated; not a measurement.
{"formula": "SrAuIn", "space_group": "Pnma", "property": "plasma frequency and Fermi velocity", "method": {"name": "r²SCAN", "program": "The DFT code and BoltzTraP2 26.3.1", "known_error": "In our tests on 28 metals, its plasma frequencies missed the measured ones by 13% in the median and were mostly too high, most of all in the magnets Fe and FeSn, at 1.7 and 2.6 times the measured."}, "notes": ["BoltzTraP2 interpolated the bands from 2016 irreducible k-points. The sums over the Fermi surface are at 300 K, without spin–orbit coupling. The plasma frequency is Drude's, unscreened. All electrons are taken to have one mean free path λ, which isn't calculated. Correlations that make electrons heavier are left out."], "values": {"plasma_frequency_eV": 3.3, "rms_fermi_velocity_1e5_m_per_s": 5.39, "resistivity_times_mean_free_path_1e-16_ohm_m2": 26.5, "lowest_plasma_frequency_eV": 2.74, "highest_plasma_frequency_eV": 3.57, "resistivity_times_mean_free_path_along_best_axis_1e-16_ohm_m2": 22.8, "resistivity_times_mean_free_path_along_worst_axis_1e-16_ohm_m2": 36.2}, "structure": {"cell": {"a": 7.728, "b": 4.798, "c": 8.504}, "sites": [["Sr", "4c", 0.0256, 0.25, 0.1831], ["Au", "4c", 0.2834, 0.25, 0.884], ["In", "4c", 0.1548, 0.25, 0.5663]], "relaxed_in": "r²SCAN", "starting_structure": "a calculated one from the Materials Project"}, "ground_state": {"method": "r²SCAN", "program": "dft", "energy_above_hull_meV_per_atom": 0, "magnetic_order": "none"}, "notes_on_the_results": {"notes": ["The plasma frequency is 3.57 eV along b, 3.53 along c and 2.74 along a, with a root mean square of 3.30.", "The resistivity times λ is 22.8 × 10⁻¹⁶ Ω m² along b, 24.0 along c and 36.2 along a, with a harmonic mean of 26.5."]}, "run_times": {"this_property": ["r²SCAN single point with band energies, 10 runs (12 atoms, 144 k-points): from 13 s (bands at 52 k-points) to 45 s (bands at 1,008 k-points) on 16 vCPUs (AMD EPYC), summing to 4.5 min.", "BoltzTraP2, band interpolation and Boltzmann transport, 5 runs (12 atoms): from 3 s (8 bands, 52 irreducible k-points) to 24 s (9 bands, 2,016 irreducible k-points) on 4 vCPUs (AMD EPYC), summing to 42 s.", "Together these used 74 vCPU-minutes."]}}